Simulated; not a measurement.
{"formula": "Ta3VRu4", "space_group": "Pmmm", "property": "altermagnetism and spin splitting", "method": {"name": "r²SCAN", "program": "dft", "known_error": "Its classing of a given order agreed with a second analysis for all 137 antiferromagnets in our tests, so it is as sure as the calculated order and structure."}, "notes": ["The values leave out spin–orbit coupling.", "The remaining notes are on the crystal's structure and ground state.", "r²SCAN can give a metal moments that are too large, or that the real one lacks, and can choose the wrong order."], "caution": "The crystal's structure or ground state is in some doubt; see the notes after the results.", "structure": {"cell": {"a": 3.283, "b": 4.306, "c": 8.673}, "sites": [["Ta", "1a", 0, 0, 0], ["Ta", "2r", 0, 0.5, 0.2642], ["V", "1c", 0, 0, 0.5], ["Ru", "1f", 0.5, 0.5, 0], ["Ru", "1h", 0.5, 0.5, 0.5], ["Ru", "2s", 0.5, 0, 0.2444]], "relaxed_in": "r²SCAN", "starting_structure": "a calculated one from the Alexandria database"}, "values": {"is_altermagnet": false, "largest_spin_moment_within_a_sphere_μB": 1.75}, "ground_state": {"method": "r²SCAN", "program": "dft", "energy_above_hull_meV_per_atom": 61, "magnetic_order": "antiferromagnetic"}, "notes_on_the_results": {"notes": ["In the calculated order, spins are opposed in all of the V–V pairs at 3.28 Å and in all at 4.31 Å. The real crystal's pattern can be another.", "It isn't an altermagnet, since a translation takes one spin's atoms to the other's, which makes the two spins' bands the same at every k-point. None of the orders that were searched is one.", "The remaining notes are on the crystal's structure and ground state.", "Against the structure on which the magnetic orders were first compared, the lowest one's relaxation strains the crystal by up to 1.2%."]}}